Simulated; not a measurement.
{"series": "A free film of antipolar orthorhombic (Pbca) Hf0.5Zr0.5O2 with (011) faces, at its crystal's own lattice, bare", "what_changes": "the thickness", "about": "These values are gathered from the members' own records, and the series may have further members that aren't given here. A pair of members is compared in the methods that have both. The methods disagree on it if two put it in opposite orders, each by more than any stated margin, and it's otherwise too close to tell if one is within that margin. Signs are counted likewise. A percentage is null where the mean size is within the margin. Agreement between methods doesn't show that they're right.", "quantities": [{"quantity": "the mean surface energy of its two faces, in J/m²", "methods_and_checks": ["Single points, in VASP unless another code is named, on r²SCAN+rVV10 structures that the learned potential PET-MAD searched, at 0 K with static nuclei. One-shot HSE06 is HSE06's energy and levels on r²SCAN+rVV10's orbitals, without self-consistency. r²SCAN+rVV10's bare surface energies, as means over Wulff shapes, against 17 measured on oxides, nearly all by calorimetry on powders: 28% off on average (our mark is 25%), and 7 are too large in size; the changes between them are 79% off (mark 50%), and 37 of 49 go the right way. This missed our marks. The measurements disagree too: monoclinic ZrO2 has 3.45 J/m² by its heat of solution (Radha et al., 2009), and 1.93 by that of adsorbing water (Drazin and Castro, 2015). r²SCAN+rVV10's shifts of the outer atoms, against 18 from diffraction on TiO2, Al2O3, MgO and ZnO: 64% off on average (our mark is 40%), and 12 are too large in size; 16 of 18 have the right sign. This missed our marks. A search with twice the effort, from another seed, found a lower form, by over 0.02 J/m², in 0 of 40 bare films that keep their phase. The largest gain was 0.00 J/m², or 0% of their mean surface energy. The records give the forms so found, but a film with no such start may have missed as much."], "members": [{"member": "3 layers", "note": "A film that we count as having left this phase is 0.24 J/m² lower in r²SCAN+rVV10. Any faces with which it leaves its phase are passed over, so its faces needn't be those that it has at other thicknesses. It was cut through a plane of cations, which left at least one face grooved or stepped, with its outer plane only partly filled. Its layers here are equal groups of cations in order of their heights as cut, and one may span two planes. It's so thin that our marks say little about its phase. Its cut leaves two unlike faces.", "r²SCAN+rVV10": 1.855, "r²SCAN": 1.607, "PBEsol": 1.497, "LDA": 1.742, "one-shot HSE06": 1.458, "HSE06": 1.453}, {"member": "5 layers", "note": "It was cut through a plane of cations, which left at least one face grooved or stepped, with its outer plane only partly filled. Its layers here are equal groups of cations in order of their heights as cut, and one may span two planes.", "r²SCAN+rVV10": 1.888, "r²SCAN": 1.617, "PBEsol": 1.518, "LDA": 1.778, "one-shot HSE06": 1.472}, {"member": "7 layers", "note": "It was cut through a plane of cations, which left at least one face grooved or stepped, with its outer plane only partly filled. Its layers here are equal groups of cations in order of their heights as cut, and one may span two planes.", "r²SCAN+rVV10": 1.896, "r²SCAN": 1.622, "PBEsol": 1.521, "LDA": 1.78, "one-shot HSE06": 1.476}, {"member": "8 layers", "note": "It was cut through a plane of cations, which left at least one face grooved or stepped, with its outer plane only partly filled. Its layers here are equal groups of cations in order of their heights as cut, and one may span two planes.", "r²SCAN+rVV10": 1.897, "r²SCAN": 1.621, "PBEsol": 1.521, "LDA": 1.78, "one-shot HSE06": 1.476}, {"member": "12 layers", "note": "It was cut through a plane of cations, which left at least one face grooved or stepped, with its outer plane only partly filled. Its layers here are equal groups of cations in order of their heights as cut, and one may span two planes.", "r²SCAN+rVV10": 1.898, "r²SCAN": 1.621, "PBEsol": 1.519, "LDA": 1.778, "one-shot HSE06": 1.474}], "agreement": {"margin": 0.02, "all methods": {"on_each_member's_sign": {"agree": 5, "disagree": 0}, "on_each_pair's_order": {"agree": 0, "disagree": 0, "too_close_to_tell": 10}}, "r²SCAN against r²SCAN+rVV10": {"on_each_member's_sign": {"agree": 5, "disagree": 0}, "on_each_pair's_order": {"agree": 0, "disagree": 0, "too_close_to_tell": 10}, "mean_difference": -0.269, "mean_absolute_difference_as_percent_of_the_mean_size": 14.3, "mean_absolute_difference_in_changes_between_members_as_percent_of_their_mean_size": null}, "PBEsol against r²SCAN+rVV10": {"on_each_member's_sign": {"agree": 5, "disagree": 0}, "on_each_pair's_order": {"agree": 4, "disagree": 0, "too_close_to_tell": 6}, "mean_difference": -0.372, "mean_absolute_difference_as_percent_of_the_mean_size": 19.7, "mean_absolute_difference_in_changes_between_members_as_percent_of_their_mean_size": null}, "LDA against r²SCAN+rVV10": {"on_each_member's_sign": {"agree": 5, "disagree": 0}, "on_each_pair's_order": {"agree": 4, "disagree": 0, "too_close_to_tell": 6}, "mean_difference": -0.115, "mean_absolute_difference_as_percent_of_the_mean_size": 6.1, "mean_absolute_difference_in_changes_between_members_as_percent_of_their_mean_size": null}, "one-shot HSE06 against r²SCAN+rVV10": {"on_each_member's_sign": {"agree": 5, "disagree": 0}, "on_each_pair's_order": {"agree": 0, "disagree": 0, "too_close_to_tell": 10}, "mean_difference": -0.416, "mean_absolute_difference_as_percent_of_the_mean_size": 22.0, "mean_absolute_difference_in_changes_between_members_as_percent_of_their_mean_size": null}}}, {"quantity": "the film's energy over the compound's usual crystal, in meV per cation", "methods_and_checks": ["Single points, in VASP unless another code is named, on r²SCAN+rVV10 structures that the learned potential PET-MAD searched, at 0 K with static nuclei. One-shot HSE06 is HSE06's energy and levels on r²SCAN+rVV10's orbitals, without self-consistency. r²SCAN+rVV10's bare surface energies, as means over Wulff shapes, against 17 measured on oxides, nearly all by calorimetry on powders: 28% off on average (our mark is 25%), and 7 are too large in size; the changes between them are 79% off (mark 50%), and 37 of 49 go the right way. This missed our marks. The measurements disagree too: monoclinic ZrO2 has 3.45 J/m² by its heat of solution (Radha et al., 2009), and 1.93 by that of adsorbing water (Drazin and Castro, 2015). r²SCAN+rVV10's shifts of the outer atoms, against 18 from diffraction on TiO2, Al2O3, MgO and ZnO: 64% off on average (our mark is 40%), and 12 are too large in size; 16 of 18 have the right sign. This missed our marks. A search with twice the effort, from another seed, found a lower form, by over 0.02 J/m², in 0 of 40 bare films that keep their phase. The largest gain was 0.00 J/m², or 0% of their mean surface energy. The records give the forms so found, but a film with no such start may have missed as much."], "members": [{"member": "3 layers", "note": "A film that we count as having left this phase is 0.24 J/m² lower in r²SCAN+rVV10. Any faces with which it leaves its phase are passed over, so its faces needn't be those that it has at other thicknesses. It was cut through a plane of cations, which left at least one face grooved or stepped, with its outer plane only partly filled. Its layers here are equal groups of cations in order of their heights as cut, and one may span two planes. It's so thin that our marks say little about its phase. Its cut leaves two unlike faces.", "r²SCAN+rVV10": 1430.7, "r²SCAN": 1261.5, "PBEsol": 1177.7, "LDA": 1350.0, "one-shot HSE06": 1162.0, "HSE06": 1159.4}, {"member": "5 layers", "note": "It was cut through a plane of cations, which left at least one face grooved or stepped, with its outer plane only partly filled. Its layers here are equal groups of cations in order of their heights as cut, and one may span two planes.", "r²SCAN+rVV10": 882.1, "r²SCAN": 778.1, "PBEsol": 732.5, "LDA": 837.1, "one-shot HSE06": 725.8}, {"member": "7 layers", "note": "It was cut through a plane of cations, which left at least one face grooved or stepped, with its outer plane only partly filled. Its layers here are equal groups of cations in order of their heights as cut, and one may span two planes.", "r²SCAN+rVV10": 639.0, "r²SCAN": 568.8, "PBEsol": 535.9, "LDA": 606.3, "one-shot HSE06": 535.2}, {"member": "8 layers", "note": "It was cut through a plane of cations, which left at least one face grooved or stepped, with its outer plane only partly filled. Its layers here are equal groups of cations in order of their heights as cut, and one may span two planes.", "r²SCAN+rVV10": 562.0, "r²SCAN": 502.8, "PBEsol": 474.0, "LDA": 533.9, "one-shot HSE06": 475.2}, {"member": "12 layers", "note": "It was cut through a plane of cations, which left at least one face grooved or stepped, with its outer plane only partly filled. Its layers here are equal groups of cations in order of their heights as cut, and one may span two planes.", "r²SCAN+rVV10": 382.0, "r²SCAN": 348.7, "PBEsol": 329.4, "LDA": 364.5, "one-shot HSE06": 334.7}], "agreement": {"margin": 3.0, "all methods": {"on_each_member's_sign": {"agree": 5, "disagree": 0}, "on_each_pair's_order": {"agree": 10, "disagree": 0}}, "r²SCAN against r²SCAN+rVV10": {"on_each_member's_sign": {"agree": 5, "disagree": 0}, "on_each_pair's_order": {"agree": 10, "disagree": 0}, "mean_difference": -87.2, "mean_absolute_difference_as_percent_of_the_mean_size": 11.2, "mean_absolute_difference_in_changes_between_members_as_percent_of_their_mean_size": 13.1}, "PBEsol against r²SCAN+rVV10": {"on_each_member's_sign": {"agree": 5, "disagree": 0}, "on_each_pair's_order": {"agree": 10, "disagree": 0}, "mean_difference": -129.0, "mean_absolute_difference_as_percent_of_the_mean_size": 16.6, "mean_absolute_difference_in_changes_between_members_as_percent_of_their_mean_size": 19.1}, "LDA against r²SCAN+rVV10": {"on_each_member's_sign": {"agree": 5, "disagree": 0}, "on_each_pair's_order": {"agree": 10, "disagree": 0}, "mean_difference": -40.8, "mean_absolute_difference_as_percent_of_the_mean_size": 5.2, "mean_absolute_difference_in_changes_between_members_as_percent_of_their_mean_size": 5.9}, "one-shot HSE06 against r²SCAN+rVV10": {"on_each_member's_sign": {"agree": 5, "disagree": 0}, "on_each_pair's_order": {"agree": 10, "disagree": 0}, "mean_difference": -133.0, "mean_absolute_difference_as_percent_of_the_mean_size": 17.0, "mean_absolute_difference_in_changes_between_members_as_percent_of_their_mean_size": 21.2}}}, {"quantity": "the film's gap, in eV", "methods_and_checks": ["Single points, in VASP unless another code is named, on r²SCAN+rVV10 structures that the learned potential PET-MAD searched, at 0 K with static nuclei. One-shot HSE06 is HSE06's energy and levels on r²SCAN+rVV10's orbitals, without self-consistency. The crystals' ionisation energies in HSE06, one-shot or self-consistent, against 9 from photoemission on oxides and GaN: 7% off on average (our mark is 10%), and 3 are too large in size; the changes between them are 71% off (mark 50%), and 24 of 27 go the right way. This missed our marks. A search with twice the effort, from another seed, found a lower form, by over 0.02 J/m², in 0 of 40 bare films that keep their phase. The largest gain was 0.00 J/m², or 0% of their mean surface energy. The records give the forms so found, but a film with no such start may have missed as much. One-shot gaps are wider than self-consistent ones by 10% in TiO2, 32% in CeO2, and within 5% of them in our other compounds that had both."], "members": [{"member": "3 layers", "note": "A film that we count as having left this phase is 0.24 J/m² lower in r²SCAN+rVV10. Any faces with which it leaves its phase are passed over, so its faces needn't be those that it has at other thicknesses. It was cut through a plane of cations, which left at least one face grooved or stepped, with its outer plane only partly filled. Its layers here are equal groups of cations in order of their heights as cut, and one may span two planes. It's so thin that our marks say little about its phase. Its cut leaves two unlike faces.", "r²SCAN+rVV10": 3.79, "one-shot HSE06": 4.97, "HSE06": 4.87}, {"member": "5 layers", "note": "It was cut through a plane of cations, which left at least one face grooved or stepped, with its outer plane only partly filled. Its layers here are equal groups of cations in order of their heights as cut, and one may span two planes.", "r²SCAN+rVV10": 3.92, "one-shot HSE06": 5.14}, {"member": "7 layers", "note": "It was cut through a plane of cations, which left at least one face grooved or stepped, with its outer plane only partly filled. Its layers here are equal groups of cations in order of their heights as cut, and one may span two planes.", "r²SCAN+rVV10": 3.98, "one-shot HSE06": 5.19}, {"member": "8 layers", "note": "It was cut through a plane of cations, which left at least one face grooved or stepped, with its outer plane only partly filled. Its layers here are equal groups of cations in order of their heights as cut, and one may span two planes.", "r²SCAN+rVV10": 3.96, "one-shot HSE06": 5.18}, {"member": "12 layers", "note": "It was cut through a plane of cations, which left at least one face grooved or stepped, with its outer plane only partly filled. Its layers here are equal groups of cations in order of their heights as cut, and one may span two planes.", "r²SCAN+rVV10": 3.93, "one-shot HSE06": 5.15}], "agreement": {"margin": 0.05, "all methods": {"on_each_member's_sign": {"agree": 5, "disagree": 0}, "on_each_pair's_order": {"agree": 4, "disagree": 0, "too_close_to_tell": 6}}, "one-shot HSE06 against r²SCAN+rVV10": {"on_each_member's_sign": {"agree": 5, "disagree": 0}, "on_each_pair's_order": {"agree": 4, "disagree": 0, "too_close_to_tell": 6}, "mean_difference": 1.21, "mean_absolute_difference_as_percent_of_the_mean_size": 30.9, "mean_absolute_difference_in_changes_between_members_as_percent_of_their_mean_size": 21.4}}}, {"quantity": "the crystal's ionisation energy through the film's faces, as their mean, in eV", "methods_and_checks": ["Single points, in VASP unless another code is named, on r²SCAN+rVV10 structures that the learned potential PET-MAD searched, at 0 K with static nuclei. One-shot HSE06 is HSE06's energy and levels on r²SCAN+rVV10's orbitals, without self-consistency. The crystals' ionisation energies in HSE06, one-shot or self-consistent, against 9 from photoemission on oxides and GaN: 7% off on average (our mark is 10%), and 3 are too large in size; the changes between them are 71% off (mark 50%), and 24 of 27 go the right way. This missed our marks. A search with twice the effort, from another seed, found a lower form, by over 0.02 J/m², in 0 of 40 bare films that keep their phase. The largest gain was 0.00 J/m², or 0% of their mean surface energy. The records give the forms so found, but a film with no such start may have missed as much. One-shot gaps are wider than self-consistent ones by 10% in TiO2, 32% in CeO2, and within 5% of them in our other compounds that had both."], "members": [{"member": "3 layers", "note": "A film that we count as having left this phase is 0.24 J/m² lower in r²SCAN+rVV10. Any faces with which it leaves its phase are passed over, so its faces needn't be those that it has at other thicknesses. It was cut through a plane of cations, which left at least one face grooved or stepped, with its outer plane only partly filled. Its layers here are equal groups of cations in order of their heights as cut, and one may span two planes. It's so thin that our marks say little about its phase. Its cut leaves two unlike faces.", "r²SCAN+rVV10": 6.66, "one-shot HSE06": 7.42, "HSE06": 7.38}, {"member": "5 layers", "note": "It was cut through a plane of cations, which left at least one face grooved or stepped, with its outer plane only partly filled. Its layers here are equal groups of cations in order of their heights as cut, and one may span two planes.", "r²SCAN+rVV10": 7.14, "one-shot HSE06": 7.89}, {"member": "7 layers", "note": "It was cut through a plane of cations, which left at least one face grooved or stepped, with its outer plane only partly filled. Its layers here are equal groups of cations in order of their heights as cut, and one may span two planes.", "r²SCAN+rVV10": 7.15, "one-shot HSE06": 7.9}, {"member": "8 layers", "note": "It was cut through a plane of cations, which left at least one face grooved or stepped, with its outer plane only partly filled. Its layers here are equal groups of cations in order of their heights as cut, and one may span two planes.", "r²SCAN+rVV10": 7.15, "one-shot HSE06": 7.91}, {"member": "12 layers", "note": "It was cut through a plane of cations, which left at least one face grooved or stepped, with its outer plane only partly filled. Its layers here are equal groups of cations in order of their heights as cut, and one may span two planes.", "r²SCAN+rVV10": 7.16, "one-shot HSE06": 7.91}], "agreement": {"margin": 0.05, "all methods": {"on_each_member's_sign": {"agree": 5, "disagree": 0}, "on_each_pair's_order": {"agree": 4, "disagree": 0, "too_close_to_tell": 6}}, "one-shot HSE06 against r²SCAN+rVV10": {"on_each_member's_sign": {"agree": 5, "disagree": 0}, "on_each_pair's_order": {"agree": 4, "disagree": 0, "too_close_to_tell": 6}, "mean_difference": 0.754, "mean_absolute_difference_as_percent_of_the_mean_size": 10.7, "mean_absolute_difference_in_changes_between_members_as_percent_of_their_mean_size": 3.0}}}, {"quantity": "the mean surface stress, in N/m", "methods_and_checks": ["Single points, in VASP unless another code is named, on r²SCAN+rVV10 structures that the learned potential PET-MAD searched, at 0 K with static nuclei. One-shot HSE06 is HSE06's energy and levels on r²SCAN+rVV10's orbitals, without self-consistency. It hasn't been checked against measurements. A search with twice the effort, from another seed, found a lower form, by over 0.02 J/m², in 0 of 40 bare films that keep their phase. The largest gain was 0.00 J/m², or 0% of their mean surface energy. The records give the forms so found, but a film with no such start may have missed as much."], "members": [{"member": "3 layers", "note": "A film that we count as having left this phase is 0.24 J/m² lower in r²SCAN+rVV10. Any faces with which it leaves its phase are passed over, so its faces needn't be those that it has at other thicknesses. It was cut through a plane of cations, which left at least one face grooved or stepped, with its outer plane only partly filled. Its layers here are equal groups of cations in order of their heights as cut, and one may span two planes. It's so thin that our marks say little about its phase. Its cut leaves two unlike faces.", "r²SCAN+rVV10": 0.73}, {"member": "5 layers", "note": "It was cut through a plane of cations, which left at least one face grooved or stepped, with its outer plane only partly filled. Its layers here are equal groups of cations in order of their heights as cut, and one may span two planes.", "r²SCAN+rVV10": 1.66}, {"member": "7 layers", "note": "It was cut through a plane of cations, which left at least one face grooved or stepped, with its outer plane only partly filled. Its layers here are equal groups of cations in order of their heights as cut, and one may span two planes.", "r²SCAN+rVV10": 1.63}, {"member": "8 layers", "note": "It was cut through a plane of cations, which left at least one face grooved or stepped, with its outer plane only partly filled. Its layers here are equal groups of cations in order of their heights as cut, and one may span two planes.", "r²SCAN+rVV10": 1.62}, {"member": "12 layers", "note": "It was cut through a plane of cations, which left at least one face grooved or stepped, with its outer plane only partly filled. Its layers here are equal groups of cations in order of their heights as cut, and one may span two planes.", "r²SCAN+rVV10": 1.61}]}]}